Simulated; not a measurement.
{"formula": "Rh7Zn5B3", "space_group": "Pmma", "property": "Bader charges", "method": {"name": "r²SCAN, with Bader's analysis of the density", "program": "our DFT code", "known_error": "In our tests on over 100 crystals, our DFT code's and VASP's mean charges of an element differed by 0.01 e in the median, and by about 0.3 e at most, in perchlorates, where our DFT code's match a calculation with all the electrons."}, "notes": ["Sites are numbered by element in the order of the structure's list, and are given only where an element's atoms differ by 0.05 e or more.", "A Bader charge is not an oxidation state: in a salt it's usually smaller, and in an alloy it also counts how the atoms share the space.", "Our own script averages the atoms' charges, and gives any maximum of the density on a bond between two like atoms of a non-metal or metalloid to those atoms.", "Electrons between the atoms, as in an electride, count as an atom's unless the density has a maximum there."], "values": {"mean_charges_e": {"Rh": -0.39, "Zn": 0.48, "B": 0.13}, "charges_of_unlike_sites_e": {"Rh1": -0.34, "Rh2": -0.27, "Rh3": -0.45, "Rh4": -0.44, "Rh5": -0.41, "Zn1": 0.55, "Zn2": 0.45, "Zn3": 0.46}, "mean_basin_volumes_Å3": {"Rh": 15.2, "Zn": 11.1, "B": 6.7}}, "structure": {"cell": {"a": 10.998, "b": 2.835, "c": 11.675}, "sites": [["Rh", "2a", 0, 0, 0], ["Rh", "2e", 0.25, 0, 0.0243], ["Rh", "2e", 0.25, 0, 0.6836], ["Rh", "4i", 0.079, 0, 0.2205], ["Rh", "4i", 0.1254, 0, 0.464], ["Zn", "2f", 0.25, 0.5, 0.313], ["Zn", "4j", 0.0482, 0.5, 0.6347], ["Zn", "4j", 0.1295, 0.5, 0.8478], ["B", "2f", 0.25, 0.5, 0.54], ["B", "4j", 0.1177, 0.5, 0.0933]], "relaxed_in": "r²SCAN", "starting_structure": "a calculated one from the Materials Project"}, "ground_state": {"method": "r²SCAN", "program": "our DFT code", "energy_above_hull_meV_per_atom": 0, "magnetic_order": "none"}, "run_times": {"this_property": ["Our DFT code, r²SCAN single point with Bader charges (30 atoms, 234 k-points): 50 s on 16 vCPUs (AMD EPYC)."]}}